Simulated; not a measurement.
{"material": "amorphous ZrO₂", "defect": "interstitial O", "method": "These results are calculated by density functional theory, in the hybrid HSE06 unless a key names another functional. The film is modelled by 6 periodic cells, with no surface, which were chosen from 12 for a low energy and a wide gap. First the learned potential PET-MAD-S 1.6 quenched them from the melt at about 70 K/ps, with springs to keep hot anions from pairing. r²SCAN then aged each by keeping whichever of over 100 local disturbances lowered it, and r²SCAN+rVV10 relaxed it to zero stress. Plain r²SCAN then relaxed its atoms once more. Each site is a random hollow of a cell. The film only relaxes about the defect, and isn't melted or annealed with it. The search can move the defect by a bond or more, and to another place at each charge. Our plane-wave PAW DFT code relaxed each charge at fixed volume and spin, first in r²SCAN (500 eV) from distorted starts and from the neighbouring charges' structures, and then in HSE06 (450 eV) from the best of those, at Γ. Spin–orbit coupling and zero-point motion are left out. Charged cells have Kumagai and Oba's correction, and vertical levels that of Gake et al., both in our own code, with the film's dielectric constants from perturbation theory in r²SCAN, at Γ in one to three of its cells.", "known_error": "In our tests, mostly on vacancies, H and main-group guests in oxides and nitrides, a site's thermodynamic level in HSE06 moved by 0.05 eV in VASP at the same structures (root mean square), by 0.2 in a cell four times as large, and by 0.2 with 60% more starts, which moved a mean of six sites by 0.1. Most hardly moved, and a few by 1 eV or more. Those starts moved HSE06's vertical levels by 0.4 eV, and formation energies in both HSE06 and r²SCAN by 0.2, apart from two sites in Si₃N₄. Where we compared them, HSE06's gaps of such cells lay from about 1.5 eV under measured ones (SiO₂ and AlN) to about 1 over (Nb₂O₅), so whether a level near an edge is in a real film's gap isn't settled.", "check_against_measurements": "In HSE06, eleven vertical levels in amorphous oxides were 0.9 eV from measured absorption, photoemission and detrapping energies (root mean square), which misses our bar of 0.6, though an absorption also has the attraction that these leave out. The error in a change was 1.2 eV, against 2.1 for predicting none. HSE06's thermodynamic levels in two silicate glasses failed against redox potentials in melts: under 80% of pairs were in order, and changes were worse than predicting none. A melt compensates each charge and these cells don't, and the errors follow the defect's charge, by about 1 eV for each unit.", "definitions": "A level is the Fermi level at which two relaxed charges are equal in energy, whatever barrier lies between them. A vertical level keeps the atoms of its first charge, and has no attraction between electron and hole. Each method's edges are its own highest filled and lowest empty levels of the same cell with nothing added. They can be tail states, and they and the film's own traps can lie on the miscoordinated atoms that a fast quench leaves. U is the level at which a charge gains an electron less that at which it loses one. It is given only at sites where every carrier is on or beside the defect, so its mean needn't be the difference of the mean levels. A carrier counts as spread if under about half of it lies in a sphere of 15 atoms' volume. So small a cell can't hold a shallow, hydrogen-like state. A state with no unpaired electron is spin-restricted. Each method has its own state of each charge, which is the lowest that it found, except that one with a spread carrier has to be 0.7 eV lower to count, and one with a carrier trapped elsewhere 0.5 eV. Charges that weren't tried can be lower, as the film itself can trap further carriers. A bond is any contact within 0.45 Å of the covalent radii's sum that no third atom bridges at over 80°. Formation energies have the Fermi level at the method's own valence edge, and exchange atoms with O₂ molecules. They leave out what the glass itself gained, where undoing the defect shows a gain.", "charges_tried": ["+1", "0", "−1", "−2"], "sites": 6, "levels": [{"charges": "+1/0", "above_valence_edge_in_hse06_ev": {"mean": 1.28, "standard_deviation": 0.27, "sites": 6}, "below_conduction_edge_in_hse06_ev": {"mean": 3.93, "standard_deviation": 0.23, "sites": 6}, "above_valence_edge_by_site_in_hse06_ev": [1.48, 1.41, 1.35, 0.93, 0.93, 1.55], "above_valence_edge_in_r2scan_ev": {"mean": 0.48, "standard_deviation": 0.21, "sites": 6}}, {"charges": "0/−1", "above_valence_edge_in_hse06_ev": {"mean": 2.41, "standard_deviation": 0.37, "sites": 6}, "below_conduction_edge_in_hse06_ev": {"mean": 2.8, "standard_deviation": 0.32, "sites": 6}, "above_valence_edge_by_site_in_hse06_ev": [2.2, 2.77, 2.52, 2.04, 2.88, 2.06], "above_valence_edge_in_r2scan_ev": {"mean": 1.43, "standard_deviation": 0.29, "sites": 6}}, {"charges": "−1/−2", "above_valence_edge_in_hse06_ev": {"mean": 1.43, "standard_deviation": 0.19, "sites": 6}, "below_conduction_edge_in_hse06_ev": {"mean": 3.78, "standard_deviation": 0.22, "sites": 6}, "above_valence_edge_by_site_in_hse06_ev": [1.18, 1.42, 1.48, 1.35, 1.77, 1.39], "above_valence_edge_in_r2scan_ev": {"mean": 0.73, "standard_deviation": 0.17, "sites": 6}}, {"charges": "0/−2", "above_valence_edge_in_hse06_ev": {"mean": 1.92, "standard_deviation": 0.26, "sites": 6}, "below_conduction_edge_in_hse06_ev": {"mean": 3.29, "standard_deviation": 0.24, "sites": 6}, "above_valence_edge_by_site_in_hse06_ev": [1.69, 2.1, 2.0, 1.69, 2.33, 1.72], "above_valence_edge_in_r2scan_ev": {"mean": 1.08, "standard_deviation": 0.22, "sites": 6}}], "vertical_levels": [{"from_charge": "+1", "to_charge": "0", "above_valence_edge_in_hse06_ev": {"mean": 2.94, "standard_deviation": 0.3, "sites": 6}, "below_conduction_edge_in_hse06_ev": {"mean": 2.27, "standard_deviation": 0.27, "sites": 6}, "above_valence_edge_by_site_in_hse06_ev": [3.13, 3.28, 2.9, 2.77, 2.46, 3.11]}, {"from_charge": "0", "to_charge": "+1", "above_valence_edge_in_hse06_ev": {"mean": -0.07, "standard_deviation": 0.04, "sites": 3}, "below_conduction_edge_in_hse06_ev": {"mean": 5.31, "standard_deviation": 0.12, "sites": 3}, "above_valence_edge_by_site_in_hse06_ev": [null, -0.1, -0.08, null, null, -0.03], "notes_on_hse06": ["At 3 of the 6 sites there is no value, as a carrier lay away from the defect, the orbital nearest the gap wasn't the defect's, the changed state wasn't found on it, or a calculation failed. The mean leaves such sites out.", "At 3 of the 6 sites it lies within the valence band."]}, {"from_charge": "−1", "to_charge": "0", "above_valence_edge_in_hse06_ev": {"mean": -0.01, "sites": 1}, "below_conduction_edge_in_hse06_ev": {"mean": 5.27, "sites": 1}, "above_valence_edge_by_site_in_hse06_ev": [null, null, null, null, -0.01, null], "notes_on_hse06": ["At 5 of the 6 sites there is no value, as a carrier lay away from the defect, the orbital nearest the gap wasn't the defect's, the changed state wasn't found on it, or a calculation failed. The mean leaves such sites out.", "At 1 of the 6 sites it lies within the valence band."]}, {"from_charge": "−1", "to_charge": "−2", "above_valence_edge_in_hse06_ev": {"mean": 3.45, "standard_deviation": 0.3, "sites": 6}, "below_conduction_edge_in_hse06_ev": {"mean": 1.76, "standard_deviation": 0.21, "sites": 6}, "above_valence_edge_by_site_in_hse06_ev": [3.67, 3.66, 3.18, 3.06, 3.81, 3.31]}, {"from_charge": "−2", "to_charge": "−1", "above_valence_edge_in_hse06_ev": {"mean": 0.25, "standard_deviation": 0.13, "sites": 4}, "below_conduction_edge_in_hse06_ev": {"mean": 5.0, "standard_deviation": 0.17, "sites": 4}, "above_valence_edge_by_site_in_hse06_ev": [null, 0.17, 0.25, null, 0.43, 0.14], "notes_on_hse06": ["At 2 of the 6 sites there is no value, as a carrier lay away from the defect, the orbital nearest the gap wasn't the defect's, the changed state wasn't found on it, or a calculation failed. The mean leaves such sites out."]}], "u_by_charge_in_hse06_ev": {"0": {"mean": 1.14, "standard_deviation": 0.51, "sites": 6}, "−1": {"mean": -0.98, "standard_deviation": 0.26, "sites": 6}}, "states_in_hse06": [{"charge": "+1", "sites_by_where_its_carriers_lie": {"on or beside the defect": 6}, "sites_where_it_is_the_lowest_of_the_charges_tried_somewhere_in_the_gap": 6, "sites_by_unpaired_electrons": {"1": 6}, "sites_by_element_with_most_spin": {"O": 6}, "sites_with_a_new_bond_between_anions": {"O–O": 6}, "formation_energy_in_hse06_ev": {"mean": -0.58, "standard_deviation": 0.34, "sites": 6}, "formation_energy_in_r2scan_ev": {"mean": 0.03, "standard_deviation": 0.32, "sites": 6}}, {"charge": "0", "sites_by_where_its_carriers_lie": {"on or beside the defect": 6}, "sites_where_it_is_the_lowest_of_the_charges_tried_somewhere_in_the_gap": 6, "sites_by_unpaired_electrons": {"0": 6}, "sites_with_a_new_bond_between_anions": {"O–O": 6}, "formation_energy_in_hse06_ev": {"mean": 0.7, "standard_deviation": 0.25, "sites": 6}, "formation_energy_in_r2scan_ev": {"mean": 0.51, "standard_deviation": 0.28, "sites": 6}}, {"charge": "−1", "sites_by_where_its_carriers_lie": {"on or beside the defect": 6}, "sites_where_it_is_the_lowest_of_the_charges_tried_somewhere_in_the_gap": 0, "sites_by_unpaired_electrons": {"1": 6}, "sites_by_element_with_most_spin": {"O": 6}, "formation_energy_in_hse06_ev": {"mean": 3.11, "standard_deviation": 0.19, "sites": 6}, "formation_energy_in_r2scan_ev": {"mean": 1.94, "standard_deviation": 0.17, "sites": 6}}, {"charge": "−2", "sites_where_it_is_the_lowest_of_the_charges_tried_somewhere_in_the_gap": 6, "sites_by_unpaired_electrons": {"0": 6}, "formation_energy_in_hse06_ev": {"mean": 4.54, "standard_deviation": 0.33, "sites": 6}, "formation_energy_in_r2scan_ev": {"mean": 2.67, "standard_deviation": 0.25, "sites": 6}}], "film": {"cells": 6, "atoms_in_a_cell": {"O": 72, "Zr": 36}, "atoms_of_all_its_cells_by_number_of_bonds_in_r2scan": {"O": {"2": 12, "3": 262, "4": 156, "5": 2}, "Zr": {"5": 6, "6": 79, "7": 109, "8": 21, "9": 1}}, "density_in_r2scan_rvv10_g_per_cm3": 5.51, "static_dielectric_constant_in_r2scan": 21.55, "electronic_dielectric_constant_in_r2scan": 4.72, "gap_in_hse06_ev": 5.21, "gap_in_r2scan_ev": 4.05, "cells_found_to_trap_one_hole_stably_with_nothing_added_in_hse06": "6 of 6", "level_of_that_hole_above_valence_edge_in_hse06_ev": {"mean": 0.97, "standard_deviation": 0.06, "sites": 6}, "cells_found_to_trap_one_electron_stably_with_nothing_added_in_hse06": "6 of 6", "level_of_that_electron_above_valence_edge_in_hse06_ev": {"mean": 4.61, "standard_deviation": 0.12, "sites": 6}}, "run_times": ["a batch of r²SCAN relaxations in our DFT code, 184 runs (108 to 109 atoms): 10 to 780 s each on 16 vCPUs (AMD EPYC, Intel Xeon).", "a batch of HSE06 relaxations in our DFT code, 54 runs (2 to 109 atoms): 22 to 484 s each on 16 vCPUs (AMD EPYC).", "a batch of HSE06 single points in our DFT code, 6 runs (109 atoms): 71 to 335 s each on 16 vCPUs (AMD EPYC)."]}